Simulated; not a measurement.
{"formula": "Ti3SnO8", "space_group": "Immm", "property": "Seebeck coefficient against doping and temperature", "of": {"carriers": "electrons"}, "method": {"name": "Boltzmann equation at a constant relaxation time, on r²SCAN's bands with spin–orbit coupling", "program": "The DFT code and BoltzTraP2 26.3.1"}, "notes": ["BoltzTraP2 interpolated the bands from 175 k-points that symmetry leaves distinct, and misses further points near the edges by about 1 meV.", "Each mass is that of one parabolic band with as many electrons and the same conductivity or Seebeck coefficient.", "The values without an axis are for grains of all orientations side by side.", "While one sign of carrier conducts, the coefficient depends on how the relaxation time changes with energy, and not on its length. The second set of values has scattering in proportion to the density of states, which in doped crystals missed measurements by more, nearly always falling short, and sometimes had the wrong sign.", "Doping only moves the Fermi level in the static crystal's bands, which is crude at 10²¹ per cm³. Phonon drag and polarons are left out, and whether the crystal can be so doped or so heated isn't calculated.", "The remaining notes are on the crystal's structure and ground state.", "Another structure of this formula, one from Alexandria in space group P2, lies 14 meV per atom below the crystal.", "The gap in r²SCAN is typically 20 to 30% too narrow, by our tests."], "caution": "Some of these results are doubtful; see the notes after them.", "structure": {"cell": {"a": 6.032, "b": 6.565, "c": 6.568}, "sites": [["Ti", "2a", 0, 0, 0], ["Ti", "4f", 0.2513, 0.5, 0], ["Sn", "2b", 0, 0.5, 0.5], ["O", "4i", 0, 0, 0.3072], ["O", "4j", 0.5, 0, 0.3105], ["O", "8n", 0.2384, 0.1997, 0]], "relaxed_in": "r²SCAN", "starting_structure": "an ordered model of a disordered alloy, made by putting other elements into a structure from the Materials Project or the Crystallography Open Database and relaxing it with the learned potential PET-OMat"}, "values": {"net_doping_per_cm3": [1e+18, 1e+19, 1e+20, 1e+21], "seebeck_coefficient_microvolt_per_K": {"300 K": [-558, -363, -189, -69], "600 K": [-684, -486, -295, -134], "900 K": [-754, -556, -360, -182]}, "seebeck_coefficient_with_scattering_by_density_of_states_microvolt_per_K": {"300 K": [-471, -276, -105, -31], "600 K": [-586, -388, -200, -58], "900 K": [-657, -459, -264, -94]}, "seebeck_coefficient_by_axis_microvolt_per_K": {"a": {"300 K": [-562, -367, -194, -71], "600 K": [-686, -489, -296, -130], "900 K": [-751, -553, -356, -175]}, "b": {"300 K": [-537, -341, -168, -127], "600 K": [-747, -551, -369, -257], "900 K": [-860, -662, -467, -283]}, "c": {"300 K": [-557, -361, -187, -63], "600 K": [-673, -475, -283, -116], "900 K": [-735, -537, -340, -159]}}, "conductivity_over_relaxation_time_1e18_per_ohm_m_s": {"300 K": [0.027, 0.26, 2.5, 21], "600 K": [0.023, 0.22, 2.2, 19], "900 K": [0.018, 0.18, 1.8, 16]}, "conductivity_over_relaxation_time_by_axis_1e18_per_ohm_m_s": {"a": {"300 K": [0.036, 0.36, 3.5, 31], "600 K": [0.032, 0.32, 3.1, 27], "900 K": [0.026, 0.26, 2.5, 22]}, "b": {"300 K": [0.0047, 0.046, 0.41, 2.5], "600 K": [0.0041, 0.041, 0.41, 4.7], "900 K": [0.0052, 0.052, 0.53, 5.9]}, "c": {"300 K": [0.039, 0.39, 3.7, 30], "600 K": [0.032, 0.31, 3.1, 25], "900 K": [0.024, 0.24, 2.3, 19]}}, "fermi_level_above_the_conduction_band_bottom_eV": {"300 K": [-0.1, -0.04, 0.04, 0.17], "600 K": [-0.27, -0.15, -0.02, 0.14], "900 K": [-0.47, -0.29, -0.11, 0.1]}, "conductivity_mass_in_electron_masses": {"300 K": [1.1, 1.1, 1.1, 1.3], "600 K": [1.3, 1.3, 1.3, 1.5], "900 K": [1.5, 1.5, 1.6, 1.8]}, "seebeck_mass_in_electron_masses": {"300 K": [1.7, 1.7, 1.9, 2.4], "600 K": [2.2, 2.2, 2.3, 2.6], "900 K": [2.5, 2.5, 2.5, 2.7]}, "highest_power_factor_over_relaxation_time_1e10_W_per_m_K2_s": {"300 K": 12, "600 K": 34, "900 K": 52}, "doping_at_that_power_factor_per_cm3": {"300 K": 4e+20, "600 K": 1e+21, "900 K": 1e+21}, "seebeck_coefficient_at_that_power_factor_microvolt_per_K": {"300 K": -109, "600 K": -134, "900 K": -182}, "gap_of_these_bands_eV": 2.21}, "ground_state": {"method": "r²SCAN", "program": "dft", "energy_above_hull_meV_per_atom": 37, "magnetic_order": "none"}, "notes_on_the_results": {"notes": ["The bands have a gap of 2.21 eV, against a gap of 2.21 eV without spin–orbit coupling.", "Within 0.3 eV of their bottom, the conduction bands have minima at Γ (one valley), at the zone-boundary point k = (0, 0, 1) (one valley, 0.07 eV higher) and at a point near k = (0.01, 0.43, 0.13) (2 valleys, 0.25 eV higher). Here k is in the reciprocal axes of the conventional cell. Valleys with a barrier of under 15 meV between them count as one.", "The highest power factor is sought among the dopings of 10¹⁷ to 10²¹ per cm³ that give the coefficient the carriers' own sign, and leave the Fermi level within 0.5 eV of the gap. At 600 and 900 K it is still rising at one of those limits."], "on_the_method": {"known_error": "In our only tests with gaps over 1 eV in r²SCAN, on three oxides and TiCoSb, whose gaps reach 2.2 eV, it fell short of all 14 measured coefficients, typically by a third."}}, "run_times": {"this_property": ["r²SCAN+SOC single point with band energies, 3 runs (12 atoms, 4×4×4 k-mesh): from 10 s (bands at 18 k-points) to 12 s (bands at 131 k-points) on 16 vCPUs, summing to 33 s.", "BoltzTraP2, band interpolation and Boltzmann transport (12 atoms, 14 bands, 175 irreducible k-points): 12 s on 4 vCPUs (Intel Xeon).", "BoltzTraP2, band interpolation and search for valleys (12 atoms, 14 bands, 175 irreducible k-points): 2 s on 4 vCPUs (Intel Xeon).", "Together these used 9.7 vCPU-minutes."]}}